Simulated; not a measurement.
{"formula": "Ba2Sc2Sb2S", "space_group": "I4/mmm", "property": "a calculation that gave no result", "of": {"calculation": "the spins' linear response", "settings": {"transition": "Curie", "functional": "r2SCAN"}}, "method": {"name": "the spins' linear response, for the crystal as relaxed in r²SCAN+rVV10", "program": "dft"}, "caution": "The crystal's structure or ground state is in some doubt; see the notes after the results.", "structure": {"cell": {"a": 4.903, "c": 17.602}, "sites": [["Ba", "4e", 0, 0, 0.1748], ["Sc", "4c", 0, 0.5, 0], ["Sb", "4e", 0, 0, 0.3846], ["S", "2a", 0, 0, 0]], "relaxed_in": "r²SCAN+rVV10", "starting_structure": "a calculated one from the Alexandria database"}, "ground_state": {"method": "r²SCAN+rVV10", "program": "dft", "energy_above_hull_meV_per_atom": 49, "magnetic_order": "ferromagnetic", "kind_of_order_is_decided_in_this_method": false}, "notes_on_the_results": {"notes": ["The calculation in r²SCAN gave no ordering temperature. The response couldn't be completed, as happens where a moment dies on the finer mesh or the state is unstable, so there are no values.", "The remaining notes are on the crystal's structure and ground state.", "The magnetic order is undecided, since the lowest states are too close to rank with confidence. DFT often gives a metal weak moments that the real one lacks, so this one's may not be real."]}, "run_times": {"this_calculation": ["r²SCAN single point (7 atoms, 64 k-points, spin-polarised, light settings): 10 s on 4 vCPUs (AMD EPYC).", "r²SCAN single point with exchange couplings, stopped by an error (7 atoms, 512 k-points, spin-polarised): 3.4 min on 16 vCPUs (AMD EPYC).", "Together these used 55 vCPU-minutes."]}}